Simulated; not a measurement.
{"formula": "Hf2MnCo2Al5", "space_group": "P4/mbm", "property": "electric field gradients and quadrupole couplings", "method": {"name": "r²SCAN", "program": "dft", "known_error": "In our tests on 74 crystals, none a known magnet or with a U, 83 quadrupole couplings lay typically 10% from the measured ones, but small ones can be far off, and in four salts with nearly degenerate d orbitals Fe's Mössbauer splittings were mostly 1.6 to 3 times too large."}, "notes": ["The gradients are for atoms at rest. Vzz is the tensor's principal value of largest size. A coupling is the size of eQVzz/h, for the isotope's tabulated quadrupole moment Q (Stone, IAEA, INDC(NDS)-0833, 2021). A site's number counts its element's sites in the structure's order.", "Spin–orbit coupling is left out, which can move the gradients at and beside Hf. In our tests it moved some heavy elements' by next to nothing, and Bi's in Bi₂Se₃ by over half.", "The gradients are those of the magnetic state, whose order, uneven filling of the orbitals or slight distortion can give a site a gradient or an asymmetry that the structure's symmetry forbids. Where it makes a site's atoms differ, the largest is given. An NQR line leaves out the hyperfine field of that order, which would split it.", "The remaining notes are on the crystal's structure and ground state.", "r²SCAN puts the magnetic metals Cr, Fe and Co too low in energy beside many of their compounds, so one that has been made can seem unstable, most of all where that element is among its competing phases.", "r²SCAN can give a metal moments that are too large, or that the real one lacks, and can choose the wrong order."], "caution": "Some of these results are doubtful; see the notes after them.", "values": {"sites": {"Hf": {"Vzz_1e21_V_per_m2": -29.7, "asymmetry": 0.46, "isotope": "177Hf", "quadrupole_coupling_size_MHz": 2417, "highest_NQR_line_MHz": 506}, "Mn": {"Vzz_1e21_V_per_m2": 1.15, "asymmetry": 0.0, "isotope": "55Mn", "quadrupole_coupling_size_MHz": 9.18, "highest_NQR_line_MHz": 2.76}, "Co": {"Vzz_1e21_V_per_m2": 1.31, "asymmetry": 0.17, "isotope": "59Co", "quadrupole_coupling_size_MHz": 13.3, "highest_NQR_line_MHz": 2.85}, "Al1": {"Vzz_1e21_V_per_m2": -3.27, "asymmetry": 0.49, "Vzz_axis": "along c", "isotope": "27Al", "quadrupole_coupling_size_MHz": 11.6, "highest_NQR_line_MHz": 3.34}, "Al2": {"Vzz_1e21_V_per_m2": -1.64, "asymmetry": 0.33, "Vzz_axis": "along c", "isotope": "27Al", "quadrupole_coupling_size_MHz": 5.81, "highest_NQR_line_MHz": 1.71}}}, "structure": {"cell": {"a": 8.781, "c": 3.936}, "sites": [["Hf", "4g", 0.1765, 0.6765, 0], ["Mn", "2a", 0, 0, 0], ["Co", "4g", 0.3832, 0.8832, 0], ["Al", "2c", 0, 0.5, 0.5], ["Al", "8j", 0.0661, 0.2101, 0.5]], "relaxed_in": "r²SCAN", "starting_structure": "a calculated one from the Alexandria database"}, "ground_state": {"method": "r²SCAN", "program": "dft", "energy_above_hull_meV_per_atom": 51, "magnetic_order": "antiferromagnetic"}, "notes_on_the_results": {"notes": ["By Löwdin's projections, Al1's p orbital along the axis of Vzz holds 0.96 electrons, and the two across it 0.74 each on average; Al2's p orbital along the axis of Vzz holds 0.95 electrons, and the two across it 0.77 each on average. These counts move charge from anions to cations, so they compare only between sites with like neighbours, and to about 0.03 electron. In our tests such counts followed large changes of a gradient, but not always those of about 10%.", "At Hf, Mn and Co, a coarser mesh of k-points may change the gradient by up to a quarter, or by 0.04 × 10²¹ V/m² where it is small."]}, "run_times": {"this_property": ["r²SCAN single point with electric field gradients, 2 runs (20 atoms, spin-polarised): 51 s (600 k-points) and 60 s (288 k-points) on 16 vCPUs.", "r²SCAN single point (20 atoms, 288 k-points, spin-polarised): 1.7 min on 16 vCPUs (Intel Xeon).", "Together these used 57 vCPU-minutes."]}}